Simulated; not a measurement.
{"formula": "Sr2SmNbO6", "space_group": "P2_1/c", "property": "orbital make-up of the electronic states", "method": {"name": "r²SCAN, with Löwdin's projections of the states", "program": "our DFT code", "known_error": "In our tests on 61 crystals, our DFT code and VASP agreed within 0.05 eV on a centre and 1 point on a share nine times in ten, but another choice of orbitals often changes a share by 10 to 60% of itself, and typically moves a centre by 0.1 eV, or by 0.3 for an early metal's d and 0.7 for a metal's p."}, "notes": ["Our DFT code projects the states on free atoms' orbitals, made orthogonal by Löwdin's method, and our own script averages over energy, so counts and shares are approximate.", "A shell's centre is the mean energy of the middle 80% of its filled states, over all its element's atoms, and its marks are the means around their 10% and 90% points. Its count includes its share of the bonds, so a formally empty shell has one too.", "What a shell has below the lowest energy that is counted, as in the 2s bands of N, O and F, is left out, so its count can be short.", "Energies are from the valence-band top, and states are counted down to −12 eV. A shell may have gaps between its marks, so its centre is a mean and needn't be a level. Weight in a distant band can pull a mark far out, and the centre too.", "The shares of the highest filled and the lowest empty state are means over any states that are degenerate with them. Those within 0.3 eV can differ, since a flatter band nearby can outweigh that state.", "The rest of the states lies in shells that aren't named, such as most elements' outer s, or in no orbital, as between the atoms. Most metals' empty p shells aren't projected on, so their neighbours' counts and shares take in part of that weight.", "The empty d shell of Sr is projected on for the shares, and not for the counts.", "The d shells of Sr and Sm are wide enough to take in part of the neighbours' states, so their weight in the filled states can be too high.", "The remaining notes are on the crystal's structure and ground state.", "Sm is calculated as trivalent, with its 4f electrons held in the core, so their moment and levels are left out. Its PAW file is pslibrary's, regenerated with an added f projector that was set by agreement with VASP.", "Sm's empty 4f level may really lie below the conduction band, and narrow the gap.", "The gap in r²SCAN is usually too narrow, unless a real 4f level lies inside it."], "caution": "The crystal's structure or ground state is in some doubt; see the notes after the results.", "structure": {"cell": {"a": 5.845, "b": 5.969, "c": 10.15, "beta": 124.89}, "sites": [["Sr", "4e", 0.2599, 0.0428, 0.7491], ["Sm", "2a", 0, 0, 0], ["Nb", "2d", 0.5, 0, 0.5], ["O", "4e", 0.1789, 0.0313, 0.2695], ["O", "4e", 0.2712, 0.6898, 0.0454], ["O", "4e", 0.3653, 0.2258, 0.0515]], "relaxed_in": "r²SCAN", "starting_structure": "a calculated one from the Materials Project"}, "values": {"filled_shells": {"Sm 5d": {"electrons_per_atom": 1.3, "centre_eV": -2.12, "lower_mark_eV": -3.5, "upper_mark_eV": -0.7}, "Nb 4d": {"electrons_per_atom": 2.5, "centre_eV": -3.06, "lower_mark_eV": -3.6, "upper_mark_eV": -2.3}, "O 2p": {"electrons_per_atom": 5.0, "centre_eV": -1.47, "lower_mark_eV": -3.2, "upper_mark_eV": -0.3}}, "shares_within_0.3_eV_of_the_valence_band_top_percent": {"O 2p": 95, "Sr 4d": 2, "Sm 5d": 1, "the rest": 2}, "shares_within_0.3_eV_of_the_conduction_band_bottom_percent": {"Nb 4d": 62, "Sm 5d": 20, "O 2p": 9, "Sr 4d": 5, "the rest": 3}, "shares_of_the_highest_filled_state_percent": {"O 2p": 96, "Sr 4d": 1, "the rest": 3}, "shares_of_the_lowest_empty_state_percent": {"Nb 4d": 61, "Sm 5d": 24, "O 2p": 7, "Sr 4d": 5, "the rest": 3}}, "ground_state": {"method": "r²SCAN", "program": "our DFT code", "energy_above_hull_meV_per_atom": 0, "magnetic_order_without_4f_moments": "none"}, "notes_on_the_results": {"notes": ["The remaining notes are on the crystal's structure and ground state.", "Learned potentials relaxed some other structures of this formula and put them higher, and DFT didn't calculate them, so one may still be lower."]}, "run_times": {"this_property": ["Our DFT code, r²SCAN single point with density of states, 2 runs (20 atoms, 75 k-points, 700-point k-mesh for the density of states): 39 to 47 s each on 16 vCPUs (AMD EPYC).", "Of these, the runs added for the analysis of the shells (methods run: r²SCAN) used 10 vCPU-minutes.", "Of these, the runs added for the analysis of the band edges (methods run: r²SCAN) used 13 vCPU-minutes.", "A calculation may also rest on runs that weren't added for it."]}}